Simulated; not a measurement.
{"material": "amorphous Ca₂Ga₂O₅ on Si", "family": "amorphous insulators on silicon, germanium and other cubic channels", "design": {"channel": "Si", "host": "Ga", "guest": "Ca", "share": 0.5, "nitrogen": 0}, "what": "band alignment of amorphous Ca₂Ga₂O₅ and Si(001), as the mean of 10 stacks", "method": "A stack is periodic, with two abrupt interfaces on Si(001), and has no native oxide, interlayer, hydrogen or fixed charge. The insulator has just enough extra anions to take the electrons of the faces' cut bonds. The insulator was melted and quenched between the faces by the learned potential PET-MAD, with every mass set to 25 u, under restraints that keep the channel whole, its back bonds free of anions, the anions apart and the film unpolarised. Then r²SCAN relaxed it for up to about eight steps at one k-point, with the channel's inner planes held, and lined up the two sides by the potentials at their atoms. The insulator's edges are medians over 6 cells of the glass alone, which PET-MAD quenched and r²SCAN relaxed. They are from PBE0 with 1/ε∞ of exact exchange, in one snapshot of PET-MAD's zero-point and 300 K vibrations. The channel's edges are HSE06's at r²SCAN's lattice, with the valence edge raised as spin–orbit coupling raises r²SCAN's. The code is our DFT code, but for the channel's lattice and spin–orbit shift and the glass's ε∞, which are VASP's. The optical permittivity is from r²SCAN in VASP.", "check_against_measurements": {"summary": "This method failed its check, against internal photoemission from one group on 12 channels and photoemission from seven groups on silicon. Between channels, a change in the insulator's conduction edge over the channel's valence edge was 0.68 eV off (root mean square), where 0.5 was allowed and predicting no change gives 0.70. A change of insulator was 0.69 eV off for electrons, against 0.64, and 0.87 for holes, against 0.92. Without silica, both were about twice as far off as predicting no change. Against internal photoemission, the conduction edges of insulators other than silica lay 0.5 eV too low on silicon, on average, and 0.5 eV too high on germanium. Barriers for holes were 0.7 eV too high on average, and Al₂O₃'s and HfO₂'s on silicon 0.9 to 2.3 eV too high. Nine of the alloy channels weren't compared, SiGe among them. The channel's gap, which the barrier for electrons subtracts, is unchecked, as are the density, the permittivity and the bonds.", "properties": {}}, "caveats": ["The potential feels no long-range field, and it sets where the ions near the interface end up, and so the interface's dipole. Melting eight pairs again in r²SCAN moved their mean barriers by up to 0.7 eV, and the standard errors leave that out.", "A stack has a gap if r²SCAN gives it over 0.3 eV at its one k-point. The others are averaged in, and the mean is unsound if they are the majority.", "By our own rule, a cell is partly crystallised if its cations' strongest Bragg peak is over half a perfect crystal's. Glassy ones have 0.15 to 0.4 of it, and some lie between.", "The hybrid's gaps of these glasses can miss those of real films by about 2 eV either way. Silica's is 9.9 eV against a measured 8.9 (Afanas'ev and Stesmans, 2000)."], "percent_of_stacks_with_a_gap": 100.0, "channel_gap_ev": 1.117, "values": {"electron_barrier_ev": 0.701, "hole_barrier_ev": 3.503, "insulator_gap_ev": 5.321, "density_g_cm3": 3.841, "optical_permittivity": 3.17}, "standard_errors_of_sampling": {"electron_barrier_ev": 0.075, "hole_barrier_ev": 0.093, "insulator_gap_ev": 0.128, "density_g_cm3": 0.025, "optical_permittivity": 0.019}, "standard_deviation_between_stacks_ev": 0.168, "with_the_glass_edges_from": {"r2scan": {"electron_barrier_ev": -0.006, "hole_barrier_ev": 2.149}, "hse06": {"electron_barrier_ev": 0.311, "hole_barrier_ev": 2.899}, "dielectric_dependent_pbe0_at_rest": {"electron_barrier_ev": 0.843, "hole_barrier_ev": 3.72}}, "partly_crystallised_but_counted_with_the_rest": {"stacks": "0 of 10", "cells_of_the_glass": "0 of 6"}, "definitions": "The barrier for holes is the channel's valence edge less the insulator's, and that for electrons is the insulator's conduction edge less the channel's. By our own rule, the glass's valence edge passes over one filled level for every 20 anions, which in oxides usually puts it 0.2 to 0.7 eV under the highest, and with nitrogen can put it further. Its conduction edge passes over up to as many empty levels that are spread over fewer than ten atoms.", "run_times": ["r²SCAN and HSE06 on the channel's crystal in our DFT code (8 atoms): 26 s on 16 vCPUs (Intel Xeon).", "melt, quench and vibrations of the glass with PET-MAD, 6 runs (117 atoms): 2,626 to 3,286 s each on 4 vCPUs (AMD EPYC).", "r²SCAN relaxation of the glass in our DFT code, 6 runs (117 atoms): 103 to 549 s each on 16 vCPUs (AMD EPYC, Intel Xeon).", "levels of the glass in our DFT code, once with HSE06 and twice with dielectric-dependent PBE0, 6 runs (117 atoms): 407 to 944 s each on 16 vCPUs (AMD EPYC, Intel Xeon).", "melt and quench of the insulator on the channel with PET-MAD, 10 runs (230 atoms): 613 to 1,290 s each on 16 vCPUs (AMD EPYC, Intel Xeon).", "r²SCAN relaxation of the stack in our DFT code, 10 runs (230 atoms): 134 to 285 s each on 16 vCPUs (AMD EPYC, Intel Xeon)."]}